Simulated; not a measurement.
{"title": "On BaF₂(111), AlCl(CH₃)₂ hands one CH₃ to one Ba atom, and leaves with one of the surface's halogen atoms", "sort": "barrier of a ligand exchange", "process": "A model of a step in thermal atomic layer etching. Materials and reagents are varied systematically, so this pair needn't be a known or workable etch.", "equation": "F* + AlCl(CH₃)₂ → CH₃* + AlFCl(CH₃)", "notation": "A star marks what is bound to the surface. Each gas is the one written molecule, though some would condense or form dimers, as those of Al and Ga do strongly.", "surface": "BaF₂(111). The reacting atom is one of the top Ba atoms, chosen for its low coordination. It starts with 7 F as neighbours, of which no F is terminal. Only paths that hand the ligand to that atom were searched.", "series": [{"series": "On fluorides and fluorinated surfaces, AlCl(CH₃)₂ hands one CH₃ to a metal atom, and leaves with one of the surface's halogen atoms", "what_changes": "the surface", "here": "BaF₂(111)"}, {"series": "On the (111) face of a fluorite difluoride, AlCl(CH₃)₂ hands one CH₃ to a metal atom, and leaves with one of the surface's halogen atoms", "what_changes": "the compound", "here": "BaF₂"}, {"series": "On BaF₂(111), a reagent hands one CH₃ to one Ba atom, and leaves with one of the surface's halogen atoms", "what_changes": "the reagent", "here": "AlCl(CH₃)₂"}, {"series": "On BaF₂(111), a compound of Al hands one CH₃ to one Ba atom, and leaves with one of the surface's halogen atoms", "what_changes": "the ligands that stay", "here": "AlCl(CH₃)₂"}, {"series": "On BaF₂(111), AlCl(CH₃)₂ hands one CH₃ after another to one Ba atom", "what_changes": "the number that the atom has already", "here": 0}], "method": {"slab": "The slab was cut from the crystal, at r²SCAN+rVV10's lattice, as a stoichiometric and nonpolar one whose ending the learned potential PET-MAD chose. Both its sides were relaxed in r²SCAN+rVV10 before its lowest atoms were held. For this record DFT relaxed all but the 18 held atoms of the slab's 81 (Ba₂₇F₅₄), in a periodic cell of 13.07 by 13.07 Å at 60° (1.48 nm²) that is 27.5 Å high.", "dft": "Plane-wave PAW DFT, with a cutoff of 570 eV (around which the plane waves fade out), the Γ point alone, Gaussian smearing of 0.02 eV and a dipole correction. Each gas is one molecule in a box, at the same cutoff. Structures were converged on r²SCAN+rVV10's own forces, to 0.03 eV/Å unless a doubt says otherwise, by our optimiser, in which a learned potential only chooses the next point. Each energy is then a single point with a search for lower electronic states, magnetic ones included. The values in HSE06-D3(BJ), rev-vdW-DF2, RPBE and ωB97M-V are such single points on r²SCAN+rVV10's structures, and not those methods' own minima or saddles. RPBE has no dispersion term, so can put a state that dispersion binds, as it does a large adsorbed molecule, far too high.", "search": "Paths were searched with the potential PET-MAD (PET-MAD-S 1.6, learned from r²SCAN without spin), with D3(BJ) added. From 32 choices of reacting atoms it relaxed 195 poses with the bonds half made, tried to climb from 24 of them to saddles, and drove the bonds from 20 other starts, and found 16 paths, repeats included. The choices were of these sorts: Al goes to a bridging F of the same Ba atom; Al goes to a bridging F that isn't bonded to that Ba atom. 5 of the lowest paths were then tried in DFT. The record gives one that runs downhill from the gas if there is one, and otherwise the lowest, preferring those without side reactions. Each saddle has a negative curvature in DFT, and was followed down on both sides. A lower path, or another reaction altogether, may exist. Any barrier between the gas and the path's start wasn't searched for in DFT. Where a path's products lie above its saddle, it was ranked mostly by their energy in the potential. The potential also searched for deeper bound states, from about 30 starts in which the ligand had already passed. By the potential, none was deep enough for its rise to the products to exceed the path's largest.", "zero_point_terms": "They are harmonic, from the vibrations of 14 atoms at and around the reacting bonds, with all the others held.", "warnings": "The optimiser's points go through the program's interface for dynamics, which can warn of a trajectory's energy whenever the search jumps to an unrelated structure. A real change of electronic state at a given structure shows against its single point, and is then listed as a doubt."}, "known_errors": ["This sort missed our check against the temperatures at which chlorosilanes begin to exchange Cl for F on fluoride powders, which tests only an order. Over 14 cases, the path's highest point over the free reagent in r²SCAN+rVV10 put 16 of 22 like pairs (73%) in the measured order, where the mark was 75% and chance gives 50%. No other reagent or sort of surface was tested. Si(CH₃)₄, which doesn't react, lay above SiCl₄ on 5 of the 5 fluorides that have both values, where the mark was 5 of 6. No single step's measured barrier was found.", "A search with twice the effort and another seed led DFT to a highest saddle or a product over 0.1 eV lower in 8 of 28 repeated cases (by up to 1.19 eV), and to another sort of outcome in 3. On bare oxides alone, it found a lower one in 4 of 7. A finer k-mesh changed 14 cases' energies by 0.003 eV on average (0.4% of their mean size), and by at most 0.01.", "Molecules and crystals passed our check of the changes between like cases, against measured or tabulated enthalpies, which include the vibrations that these energies lack. r²SCAN+rVV10's mean errors, with their shares of the enthalpies' mean size, were 0.17 eV (5%) for 19 sublimations of halides, 0.10 eV (9%) for 13 gaseous dimers and adducts, 0.31 eV (33%) for 9 gas reactions that each exchange two to four F for Cl (half of it from InF₃ alone) and 0.33 eV (35%) for 4 reactions that form gaseous acetylacetonates. In the first two groups its values mostly lie above the enthalpies. On r²SCAN+rVV10's structures the four shares were 4, 8, 50 and 52% in HSE06-D3(BJ); 11, 10, 39 and 46% in rev-vdW-DF2; 43, 42, 41 and 53% in RPBE; 4, 5, 35 and 24% in ωB97M-V.", "Energies are electronic ones, extrapolated to no smearing, with no zero-point, thermal or entropy terms and no spin–orbit coupling. They hold for this slab and coverage, and the slab's size wasn't varied for this case."], "doubts": ["Some of these results are doubtful; see the notes after them."], "reacting_bonds": {"site_and_mechanism": "Al goes to a bridging F of the same Ba atom", "bonds_to_form": ["C88–Ba26", "Al82–F72"], "bonds_to_break": ["Al82–C88"], "bonds_free_to_break_or_stay": ["F72–Ba19", "F72–Ba20", "F72–Ba26"]}, "outcome": "One saddle was found on the path. The step's largest rise is from the path's start to the products apart.", "values": [{"quantity": "barrier", "definition": "The energy of the saddle less that of the path's start.", "eV": {"r²SCAN+rVV10": 2.75, "HSE06-D3(BJ)": 2.86, "rev-vdW-DF2": 2.68, "RPBE": 2.65, "ωB97M-V": 2.73}, "agreement": "The slab's 4 methods with dispersion span 0.18 eV, or 7% of r²SCAN+rVV10's value.", "zero_point_term_to_add_eV": {"r²SCAN+rVV10": -0.06}}, {"quantity": "saddle's energy from the gas", "definition": "The energy of the saddle less that of the reactants apart. It's negative where the saddle lies below the gas's level.", "eV": {"r²SCAN+rVV10": 0.58, "HSE06-D3(BJ)": 0.59, "rev-vdW-DF2": 0.83, "RPBE": 1.62, "ωB97M-V": 0.61}, "agreement": "The slab's 4 methods with dispersion agree on the sign, and span 0.25 eV, or 43% of r²SCAN+rVV10's value. RPBE, without dispersion, has the same sign as r²SCAN+rVV10.", "zero_point_term_to_add_eV": {"r²SCAN+rVV10": 0.01}}, {"quantity": "reverse barrier", "definition": "The energy of the saddle less that of the path's end.", "eV": {"r²SCAN+rVV10": 1.84, "HSE06-D3(BJ)": 1.86, "rev-vdW-DF2": 1.71, "RPBE": 1.64, "ωB97M-V": 1.81}, "agreement": "The slab's 4 methods with dispersion span 0.15 eV, or 8% of r²SCAN+rVV10's value.", "zero_point_term_to_add_eV": {"r²SCAN+rVV10": 0.0}}, {"quantity": "largest rise", "definition": "Each method's own largest rise from one state to a later one, between the reactants and the products, among the states that it calculated. In r²SCAN+rVV10 it's from the path's start to the products apart.", "eV": {"r²SCAN+rVV10": 3.34, "HSE06-D3(BJ)": 3.42, "rev-vdW-DF2": 3.05, "RPBE": 2.65, "ωB97M-V": 3.27}, "agreement": "The slab's 4 methods with dispersion span 0.37 eV, or 11% of r²SCAN+rVV10's value.", "zero_point_term_to_add_eV": {"r²SCAN+rVV10": -0.11}}, {"quantity": "adsorption energy", "definition": "The energy of the path's start less that of the reactants apart. It's negative where the gas binds. That state is a chemically bound adduct, with Al82–F72 formed. Only places near the reacting sites were searched.", "eV": {"r²SCAN+rVV10": -2.17, "HSE06-D3(BJ)": -2.26, "rev-vdW-DF2": -1.86, "RPBE": -1.04, "ωB97M-V": -2.12}, "agreement": "The slab's 4 methods with dispersion agree on the sign, and span 0.40 eV, or 18% of r²SCAN+rVV10's value. RPBE, without dispersion, has the same sign as r²SCAN+rVV10.", "zero_point_term_to_add_eV": {"r²SCAN+rVV10": 0.07}}, {"quantity": "reaction energy", "definition": "The energy of the products apart less that of the reactants apart. It's negative where the step releases energy. The surface after was relaxed from this path's end, and may not be in its lowest form.", "eV": {"r²SCAN+rVV10": 1.17, "HSE06-D3(BJ)": 1.15, "rev-vdW-DF2": 1.19, "RPBE": 1.31, "ωB97M-V": 1.15}, "agreement": "The slab's 4 methods with dispersion agree on the sign, and span 0.04 eV, or 3% of r²SCAN+rVV10's value. RPBE, without dispersion, has the same sign as r²SCAN+rVV10.", "zero_point_term_to_add_eV": {"r²SCAN+rVV10": -0.04}}, {"quantity": "reaction energy before anything leaves", "definition": "The energy of the path's end less that of the reactants apart.", "eV": {"r²SCAN+rVV10": -1.27, "HSE06-D3(BJ)": -1.26, "rev-vdW-DF2": -0.89, "RPBE": -0.02, "ωB97M-V": -1.2}, "agreement": "The slab's 4 methods with dispersion agree on the sign, and span 0.38 eV, or 30% of r²SCAN+rVV10's value.", "zero_point_term_to_add_eV": {"r²SCAN+rVV10": 0.01}}, {"quantity": "desorption energy of what leaves", "definition": "The energy of the products apart less that of the path's end. It includes the surface's relaxation afterwards, and no barrier to it was searched for.", "eV": {"r²SCAN+rVV10": 2.43, "HSE06-D3(BJ)": 2.42, "rev-vdW-DF2": 2.08, "RPBE": 1.33, "ωB97M-V": 2.35}, "agreement": "The slab's 4 methods with dispersion agree on the sign, and span 0.35 eV, or 14% of r²SCAN+rVV10's value. RPBE, without dispersion, has the same sign as r²SCAN+rVV10.", "zero_point_term_to_add_eV": {"r²SCAN+rVV10": -0.05}}], "rate_constants": {"about": "log₁₀ of rates in s⁻¹ over one saddle at one site, by harmonic transition-state theory. Each takes its method's energies, and r²SCAN+rVV10's quantum vibrations of the atoms that the zero-point terms cover, with those under 50 cm⁻¹ raised to that. The spread is that of the methods with dispersion. It isn't the whole error, since tunnelling, other paths, anharmonic motion and the other atoms' entropy are left out. None is given where a barrier is too low for the theory, or from a molecule that the method binds by under 3kT. They haven't been checked against measurements, and aren't rates of growth or etching.", "tables": [{"of": "From the path's start over the saddle. The molecule can desorb instead, so this doesn't rank gases by how readily they react. The products lie above this saddle, so the whole step can be far slower.", "rates": [{"celsius": 150, "log10_per_second": {"r²SCAN+rVV10": -19.2, "HSE06-D3(BJ)": -20.5, "rev-vdW-DF2": -18.5, "RPBE": -18.1, "ωB97M-V": -19.0}, "spread_in_decades": 2.0}, {"celsius": 250, "log10_per_second": {"r²SCAN+rVV10": -13.0, "HSE06-D3(BJ)": -14.1, "rev-vdW-DF2": -12.4, "RPBE": -12.1, "ωB97M-V": -12.8}, "spread_in_decades": 1.7}, {"celsius": 350, "log10_per_second": {"r²SCAN+rVV10": -8.8, "HSE06-D3(BJ)": -9.7, "rev-vdW-DF2": -8.3, "RPBE": -8.0, "ωB97M-V": -8.7}, "spread_in_decades": 1.4}]}, {"of": "Backwards from the path's end over the saddle. The molecule can desorb instead, so this doesn't rank gases by how readily they react.", "rates": [{"celsius": 150, "log10_per_second": {"r²SCAN+rVV10": -9.4, "HSE06-D3(BJ)": -9.6, "rev-vdW-DF2": -7.9, "RPBE": -7.0, "ωB97M-V": -9.1}, "spread_in_decades": 1.7}, {"celsius": 250, "log10_per_second": {"r²SCAN+rVV10": -5.2, "HSE06-D3(BJ)": -5.3, "rev-vdW-DF2": -4.0, "RPBE": -3.2, "ωB97M-V": -4.9}, "spread_in_decades": 1.3}, {"celsius": 350, "log10_per_second": {"r²SCAN+rVV10": -2.4, "HSE06-D3(BJ)": -2.5, "rev-vdW-DF2": -1.3, "RPBE": -0.7, "ωB97M-V": -2.1}, "spread_in_decades": 1.2}]}]}, "notes": ["The potential also found a route to the products apart with no saddle, whose top it puts at +1.2 eV, so the gas may be able to leave without crossing this one.", "The bond Al82–F72 is already made at the path's start, so the reagent is chemically bound there, and any barrier to that bond's forming is unknown."], "states": {"about": "All of these are r²SCAN+rVV10's, unless a key names another method. An atom's number is its place in the cell, and a bonded neighbour is any atom within about 1.3 times the sum of the covalent radii, which at a saddle can be a mere contact. Energies count from the surface before the step, with any arriving gas far away. An imaginary wavenumber is from DFT's curvature along a direction that the optimiser's model gave, so its size is a lower limit. Stiff vibrations are the harmonic ones above 1300 cm⁻¹, of the atoms around the reacting bonds alone. A slab's gap and edges are those of the whole thin slab at its k-points, surface states and underside included, so they aren't the material's own. Where a molecule has no bound empty level, its LUMO is a state of its box. The dipole is the whole cell's, and is positive where its positive end is on top.", "in_order": [{"state": "the surface before the step", "is": "a minimum", "lengths_Å": {"F72–Ba19": 2.64, "F72–Ba20": 2.64, "F72–Ba26": 2.64}, "bonded_neighbours_Å": {"Ba19": "F58 2.64, F72 2.64, F71 2.64, F69 2.64, F59 2.67, F63 2.67, F61 2.68", "Ba20": "F52 2.64, F70 2.64, F72 2.64, F67 2.64, F63 2.67, F51 2.67, F53 2.67", "Ba26": "F46 2.64, F64 2.64, F66 2.64, F72 2.64, F37 2.67, F51 2.67, F59 2.68", "F72": "Ba19 2.64, Ba26 2.64, Ba20 2.64"}, "bader_charges_e": {"Ba19": 1.72, "Ba20": 1.72, "Ba26": 1.72, "F72": -0.86}, "gap_eV": {"r²SCAN+rVV10": 6.94, "HSE06-D3(BJ)": 7.97}, "band_edges_from_the_vacuum_eV": {"r²SCAN+rVV10": {"highest_filled": -7.68, "lowest_empty": -0.74}, "HSE06-D3(BJ)": {"highest_filled": -8.71, "lowest_empty": -0.74}}, "dipole_e_Å": 0.0}, {"state": "the arriving gas", "is": "a molecule of AlC₂H₆Cl", "lengths_Å": {"Al82–C88": 1.94}, "bonded_neighbours_Å": {"Al82": "C88 1.94, C84 1.94, Cl83 2.11", "C88": "H89 1.09, H90 1.09, H91 1.09, Al82 1.94"}, "bader_charges_e": {"Al82": 2.36, "C88": -0.77}, "homo_lumo_gap_eV": {"r²SCAN+rVV10": 5.82, "HSE06-D3(BJ)": 6.49}}, {"state": "the path's start", "is": "a minimum", "energy_eV": -2.17, "lengths_Å": {"C88–Ba26": 3.34, "Al82–F72": 1.78, "Al82–C88": 1.97, "F72–Ba19": 2.85, "F72–Ba20": 2.79, "F72–Ba26": 2.79}, "bonded_neighbours_Å": {"Ba19": "F71 2.60, F69 2.60, F61 2.62, F58 2.67, F63 2.69, F59 2.69, F72 2.85, Cl83 3.29", "Ba20": "F53 2.60, F70 2.60, F67 2.60, F52 2.63, F63 2.66, F51 2.68, F72 2.79, C84 3.32", "Ba26": "F37 2.60, F66 2.60, F64 2.60, F46 2.63, F59 2.66, F51 2.68, F72 2.79, C88 3.34", "F72": "Al82 1.78, Ba26 2.79, Ba20 2.79, Ba19 2.85", "Al82": "F72 1.78, C84 1.97, C88 1.97, Cl83 2.19", "C88": "H89 1.10, H90 1.10, H91 1.10, Al82 1.97, Ba26 3.34"}, "bader_charges_e": {"Ba19": 1.71, "Ba20": 1.71, "Ba26": 1.71, "F72": -0.91, "Al82": 2.45, "C88": -0.74, "sum over the atoms from the gas": 0.03}, "gap_eV": {"r²SCAN+rVV10": 5.29, "HSE06-D3(BJ)": 5.88}, "dipole_e_Å": -0.49, "other_bonds_since_the_reactants": "Ba19–Cl83 and Ba20–C84 formed"}, {"state": "the saddle", "is": "a saddle", "energy_eV": 0.58, "lengths_Å": {"C88–Ba26": 3.1, "Al82–F72": 1.68, "Al82–C88": 2.9, "F72–Ba19": 3.03, "F72–Ba20": 3.07, "F72–Ba26": 5.38}, "angles_deg": {"Al82–C88–Ba26": 153, "F72–Ba26–C88": 23, "C88–Al82–F72": 69, "Ba19–F72–Al82": 143, "Ba20–F72–Al82": 90, "Ba26–F72–Al82": 97}, "imaginary_wavenumber_per_cm": 158, "bonded_neighbours_Å": {"Ba19": "F71 2.59, F69 2.63, F58 2.67, F61 2.67, F59 2.68, F63 2.70, F72 3.03, C88 3.33", "Ba20": "F53 2.58, F52 2.60, F67 2.62, F51 2.62, F63 2.63, F70 2.74, F72 3.07, H91 2.81, C88 3.40", "Ba26": "F64 2.61, F66 2.62, F37 2.65, F59 2.65, F46 2.66, F51 2.67, C88 3.10", "F72": "Al82 1.68, Ba21 2.89, Ba19 3.03, Ba20 3.07", "Al82": "F72 1.68, C84 1.94, Cl83 2.10", "C88": "H90 1.10, H89 1.10, H91 1.11, Ba26 3.10, Ba19 3.33, Ba20 3.40"}, "bader_charges_e": {"Ba19": 1.71, "Ba20": 1.68, "Ba26": 1.69, "F72": -0.9, "Al82": 2.44, "C88": -0.46}, "gap_eV": {"r²SCAN+rVV10": 3.91, "HSE06-D3(BJ)": 4.44}, "dipole_e_Å": -0.5, "other_bonds_since_the_reactants": "Ba20–H91 and Ba21–F72 formed"}, {"state": "the path's end", "is": "a minimum", "energy_eV": -1.27, "lengths_Å": {"C88–Ba26": 2.94, "Al82–F72": 1.72, "Al82–C88": 4.52, "F72–Ba19": 4.08, "F72–Ba20": 2.91, "F72–Ba26": 6.05}, "bonded_neighbours_Å": {"Ba19": "F71 2.62, F69 2.64, F58 2.64, F59 2.66, F61 2.67, F63 2.74, C88 3.01", "Ba20": "F67 2.59, F51 2.60, F52 2.65, F53 2.66, F63 2.67, F72 2.91, F70 2.98, C88 3.00", "Ba26": "F66 2.57, F64 2.62, F46 2.63, F51 2.66, F37 2.67, F59 2.68, C88 2.94", "F72": "Al82 1.72, Ba21 2.80, Ba20 2.91", "Al82": "F70 1.72, F72 1.72, C84 1.93, Cl83 2.18", "C88": "H90 1.11, H89 1.11, H91 1.11, Ba26 2.94, Ba20 3.00, Ba19 3.01"}, "bader_charges_e": {"Ba19": 1.69, "Ba20": 1.69, "Ba26": 1.68, "F72": -0.9, "Al82": 2.5, "C88": -0.54}, "gap_eV": {"r²SCAN+rVV10": 3.79, "HSE06-D3(BJ)": 4.35}, "dipole_e_Å": -0.41, "other_bonds_since_the_reactants": "Ba19–C88, Ba20–C88, Ba21–F72, Ba21–Cl83, Ba22–Cl83 and F70–Al82 formed, and Ba21–F70 parted"}, {"state": "the surface after the step", "is": "a minimum", "lengths_Å": {"C88–Ba26": 3.01}, "stiff_vibrations_per_cm": [1467, 1470, 2869, 2923, 2925], "bonded_neighbours_Å": {"Ba19": "F69 2.63, F71 2.63, F58 2.64, F61 2.66, F59 2.67, F63 2.67, C88 3.01", "Ba20": "F70 2.63, F67 2.63, F52 2.64, F53 2.66, F63 2.67, F51 2.67, C88 3.01", "Ba26": "F66 2.63, F64 2.63, F46 2.64, F37 2.66, F51 2.67, F59 2.67, C88 3.01", "C88": "H90 1.11, H91 1.11, H89 1.11, Ba26 3.01, Ba19 3.01, Ba20 3.01"}, "bader_charges_e": {"Ba19": 1.69, "Ba20": 1.69, "Ba26": 1.69, "C88": -0.53}, "gap_eV": {"r²SCAN+rVV10": 3.81, "HSE06-D3(BJ)": 4.38}, "band_edges_from_the_vacuum_eV": {"r²SCAN+rVV10": {"highest_filled": -4.72, "lowest_empty": -0.91}, "HSE06-D3(BJ)": {"highest_filled": -5.28, "lowest_empty": -0.9}}, "dipole_e_Å": -0.15, "other_bonds_since_the_reactants": "Ba19–C88 and Ba20–C88 formed"}, {"state": "the leaving gas", "is": "a molecule of AlCH₃ClF", "lengths_Å": {"Al82–F72": 1.64}, "stiff_vibrations_per_cm": [1443, 1446, 3027, 3101, 3124], "bonded_neighbours_Å": {"F72": "Al82 1.64", "Al82": "F72 1.64, C84 1.92, Cl83 2.09"}, "bader_charges_e": {"F72": -0.89, "Al82": 2.44}, "homo_lumo_gap_eV": {"r²SCAN+rVV10": 6.88, "HSE06-D3(BJ)": 7.41}}]}, "structures": {"about": "Positions in Å of the reacting groups and the atoms that hold them, with the vacuum along +z. The minima and saddles are r²SCAN+rVV10's. The slab is periodic in its plane, so two bonded atoms may be printed a cell apart.", "the path's start": "Ba19 6.54 3.67 13.93; Ba20 8.81 7.60 13.88; Ba21 10.89 3.77 13.90; Ba22 13.07 7.54 13.89; Ba26 4.27 7.60 13.88; F37 2.16 8.81 12.96; F46 4.34 7.56 11.25; F51 6.54 8.74 13.03; F52 8.73 7.56 11.25; F53 10.91 8.81 12.96; F58 6.54 3.76 11.26; F59 4.42 5.08 13.04; F61 6.54 1.24 12.98; F63 8.65 5.07 13.04; F64 4.35 10.08 14.66; F66 2.16 6.29 14.65; F67 8.72 10.08 14.66; F69 4.33 2.48 14.61; F70 10.92 6.29 14.66; F71 8.74 2.48 14.61; F72 6.53 6.35 14.91; Al82 6.54 6.46 16.69; Cl83 6.52 4.32 17.16; C84 8.25 7.32 17.14; H85 8.34 8.35 16.80; H86 8.35 7.37 18.23; H87 9.14 6.77 16.80; C88 4.85 7.35 17.16; H89 4.77 7.41 18.25; H90 3.95 6.81 16.83; H91 4.78 8.38 16.80", "the saddle": "Ba19 6.58 3.76 13.94; Ba20 8.77 7.57 13.80; Ba21 10.85 3.78 13.94; Ba22 13.07 7.55 13.93; Ba26 4.32 7.55 13.93; F37 2.16 8.78 12.99; F46 4.36 7.55 11.27; F51 6.55 8.72 13.01; F52 8.73 7.56 11.20; F53 10.90 8.78 12.98; F58 6.54 3.77 11.28; F59 4.43 5.06 13.03; F61 6.52 1.27 12.99; F63 8.67 5.10 12.89; F64 4.36 10.06 14.66; F66 2.16 6.28 14.69; F67 8.72 10.05 14.62; F69 4.37 2.52 14.67; F70 10.93 6.36 14.96; F71 8.71 2.42 14.57; F72 8.80 5.05 15.55; Al82 9.10 6.00 16.91; Cl83 9.47 4.69 18.51; C84 9.50 7.87 17.22; H85 9.24 8.61 16.47; H86 8.99 8.17 18.14; H87 10.58 7.95 17.41; C88 6.39 6.42 15.94; H89 5.64 6.84 16.63; H90 6.63 5.44 16.38; H91 7.26 7.09 16.12", "the path's end": "Ba19 6.54 3.76 13.91; Ba20 8.67 7.58 13.91; Ba21 10.88 3.66 13.92; Ba22 13.16 7.62 13.92; Ba26 4.36 7.57 13.86; F37 2.18 8.83 12.96; F46 4.36 7.55 11.23; F51 6.56 8.77 12.97; F52 8.71 7.55 11.26; F53 10.90 8.70 12.99; F58 6.55 3.78 11.27; F59 4.39 5.03 12.99; F61 6.53 1.26 12.98; F63 8.76 5.08 13.00; F64 4.36 10.07 14.65; F66 2.23 6.31 14.57; F67 8.70 10.07 14.64; F69 4.35 2.51 14.66; F70 11.00 7.80 15.76; F71 8.70 2.48 14.66; F72 9.77 5.54 15.67; Al82 10.80 6.40 16.75; Cl83 12.68 5.34 16.46; C84 10.15 6.69 18.54; H85 9.20 7.22 18.53; H86 10.00 5.75 19.07; H87 10.85 7.29 19.13; C88 6.46 6.32 15.50; H89 5.55 5.83 15.91; H90 7.28 5.81 16.03; H91 6.44 7.32 15.99"}, "notes_on_the_results": {"doubts": ["Another proposed path, which might be lower, came to nothing in DFT. It reacted in another way first.", "DFT also converged a saddle 0.66 eV lower, on a proposed path that it didn't follow. That may belong to only a part of the step or lead to a poorer product, or the barrier may be that much lower."]}, "run_times": ["search for a molecule's low forms with the learned potential OrbMol-v2, 2 runs (7 to 10 atoms): 16 to 21 s each on 8 vCPUs (AMD EPYC).", "search for the step's paths with the learned potential PET-MAD and D3(BJ) (91 atoms): 2,744 s on 16 vCPUs (AMD EPYC).", "r²SCAN+rVV10 relaxation, with the learned potential PET-MAD choosing the steps, 6 runs (81 to 91 atoms): 27 to 300 s each on 16 vCPUs (AMD EPYC, Intel Xeon).", "r²SCAN+rVV10 single point, with a search for lower electronic states, 9 runs (81 to 91 atoms): 45 to 242 s each on 16 vCPUs (AMD EPYC, Intel Xeon).", "r²SCAN+rVV10 relaxation of a molecule in the DFT code, with the learned potential PET-MAD choosing the steps, 3 runs (7 to 10 atoms): 19 to 41 s each on 8 vCPUs (AMD EPYC).", "r²SCAN+rVV10 single point of a molecule in the DFT code, with a search for lower electronic states, 5 runs (7 to 10 atoms): 25 to 54 s each on 8 vCPUs (AMD EPYC, Intel Xeon).", "r²SCAN+rVV10 search for saddles and their ends in the DFT code, with the learned potential PET-MAD choosing the steps (91 atoms): 3,211 s on 16 vCPUs (Intel Xeon).", "rev-vdW-DF2 single point of a molecule in the DFT code, with a search for lower electronic states, 4 runs (7 to 10 atoms): 18 to 37 s each on 8 vCPUs (AMD EPYC).", "RPBE single point of a molecule in the DFT code, with a search for lower electronic states, 4 runs (7 to 10 atoms): 11 to 24 s each on 8 vCPUs (AMD EPYC).", "HSE06-D3(BJ) single point of a molecule in the DFT code, with a search for lower electronic states, 4 runs (7 to 10 atoms): 32 to 42 s each on 8 vCPUs (AMD EPYC, Intel Xeon).", "ωB97M-V single point of a molecule in the DFT code, with a search for lower electronic states, 2 runs (7 to 10 atoms): 50 to 110 s each on 8 vCPUs (AMD EPYC, Intel Xeon).", "rev-vdW-DF2 single point, with a search for lower electronic states, 2 runs (81 to 84 atoms): 31 to 49 s each on 16 vCPUs (AMD EPYC).", "RPBE single point, with a search for lower electronic states, 2 runs (81 to 84 atoms): 23 to 45 s each on 16 vCPUs (AMD EPYC).", "HSE06-D3(BJ) single point, with a search for lower electronic states (81 atoms): 14 s on one H200.", "ωB97M-V single point, with a search for lower electronic states (81 atoms): 29 s on one H200.", "rev-vdW-DF2 single points on 4 structures in the DFT code, with a search for lower electronic states (91 atoms): 695 s on 16 vCPUs (Intel Xeon).", "RPBE single points on 4 structures in the DFT code, with a search for lower electronic states (91 atoms): 166 s on 16 vCPUs (Intel Xeon).", "HSE06-D3(BJ) single points on 4 structures in the DFT code, with a search for lower electronic states (91 atoms): 65 s on one H100.", "ωB97M-V single points on 4 structures in the DFT code, with a search for lower electronic states (91 atoms): 138 s on one H100.", "r²SCAN+rVV10 force constants by finite differences in the DFT code, 5 runs (81 to 91 atoms): 250 to 1,790 s each on 16 vCPUs (AMD EPYC, Intel Xeon).", "r²SCAN+rVV10 force constants by finite differences in the DFT code, 2 runs (7 to 10 atoms): 241 to 243 s each on 8 vCPUs (AMD EPYC).", "search for bound states with the learned potential PET-MAD and D3(BJ) (91 atoms): 161 s on 16 vCPUs (Intel Xeon).", "search for low forms with the learned potential PET-MAD and D3(BJ) (84 atoms): 609 s on 16 vCPUs (Intel Xeon).", "HSE06-D3(BJ) single point, with a search for lower electronic states (84 atoms): 24 s on one H100.", "ωB97M-V single point, with a search for lower electronic states (84 atoms): 30 s on one H100.", "r²SCAN+rVV10 relaxation of a molecule in the DFT code, with the learned potential OrbMol-v2 choosing the steps, 2 runs (7 to 10 atoms): 19 to 20 s each on 16 vCPUs (AMD EPYC).", "a run of the DFT code that needed more memory, 2 runs (7 to 10 atoms): 33 to 47 s each on 8 vCPUs (AMD EPYC).", "ωB97M-V single point of a molecule in the DFT code, with a search for lower electronic states, 2 runs (7 to 10 atoms): 16 to 17 s each on one H200."]}